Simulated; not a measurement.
{"formula": "Y4SbPS2", "space_group": "P2/m", "property": "electric field gradients and quadrupole couplings", "method": {"name": "r²SCAN", "program": "dft", "known_error": "In our tests on 74 crystals, 83 quadrupole couplings of various elements lay typically 10% from the measured ones, and within 25% four times in five, though small ones can be far off."}, "notes": ["The gradients are for atoms at rest. Vzz is the tensor's principal value of largest size. A coupling is the size of eQVzz/h, for the isotope's tabulated quadrupole moment Q (Stone, IAEA, INDC(NDS)-0833, 2021). A site's number counts its element's sites in the structure's order.", "Spin–orbit coupling is left out, which can move the gradients at and beside Sb. In our tests it moved some heavy elements' by next to nothing, and Bi's in Bi₂Se₃ by over half.", "At Y1, Y2, P, S1 and S2, a coarser mesh of k-points may change the gradient by up to a quarter, or by 0.04 × 10²¹ V/m² where it is small."], "caution": "Some of these results are doubtful; see the notes after them.", "values": {"sites": {"Y1": {"Vzz_1e21_V_per_m2": 1.09, "asymmetry": 0.95}, "Y2": {"Vzz_1e21_V_per_m2": 1.37, "asymmetry": 0.07}, "Sb": {"Vzz_1e21_V_per_m2": 1.68, "asymmetry": 0.43, "Vzz_axis": "at 76° to its shortest bond (to Y)", "isotope": "121Sb", "quadrupole_coupling_size_MHz": 22.1, "highest_NQR_line_MHz": 6.4}, "P": {"Vzz_1e21_V_per_m2": 0.82, "asymmetry": 0.26}, "S1": {"Vzz_1e21_V_per_m2": -1.83, "asymmetry": 0.66, "isotope": "33S", "quadrupole_coupling_size_MHz": 3.07, "highest_NQR_line_MHz": 1.65}, "S2": {"Vzz_1e21_V_per_m2": -1.2, "asymmetry": 0.39, "isotope": "33S", "quadrupole_coupling_size_MHz": 2.01, "highest_NQR_line_MHz": 1.03}}}, "structure": {"cell": {"a": 6.996, "b": 4.059, "c": 7.101, "beta": 109.48}, "sites": [["Y", "2m", 0.2496, 0, 0.7351], ["Y", "2n", 0.2618, 0.5, 0.2705], ["Sb", "1a", 0, 0, 0], ["P", "1f", 0, 0.5, 0.5], ["S", "1e", 0.5, 0.5, 0], ["S", "1g", 0.5, 0, 0.5]], "relaxed_in": "r²SCAN", "starting_structure": "a calculated one from the Alexandria database"}, "ground_state": {"method": "r²SCAN", "program": "dft", "energy_above_hull_meV_per_atom": 65, "magnetic_order": "none"}, "notes_on_the_results": {"notes": ["By Löwdin's projections, Sb's p orbital along the axis of Vzz holds 1.33 electrons, and the two across it 1.32 each on average. These counts move charge from anions to cations, so they compare only between sites with like neighbours, and to about 0.03 electron. In our tests an imbalance of under 0.2 electron followed the gradient poorly.", "Where the asymmetry is near 1, Vzz's sign and axis say little."]}, "run_times": {"this_property": ["r²SCAN single point with electric field gradients, 2 runs (8 atoms): 14 s (960 k-points) and 29 s (2,000 k-points) on 16 vCPUs (Intel Xeon).", "r²SCAN single point (8 atoms, 432 k-points): 14 s on 16 vCPUs (Intel Xeon).", "Together these used 15 vCPU-minutes."]}}